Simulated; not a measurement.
{"formula": "La3Rh4Sn13", "space_group": "Pm-3n", "property": "surface energy and work function", "of": {"face": "(1 0 0)", "terminations": ["2 Sn, with 2 Sn at 0.40 Å and LaRh4 at 0.95 Å beneath it as cut", "La2Sn5, with 2 Sn at 1.51 Å beneath it as cut"]}, "method": {"name": "r²SCAN on a slab", "program": "dft", "known_error": "In our r²SCAN tests, work functions were 0.2 eV too low on average and up to 0.7 (37 faces of 16 crystals), and five elements' mean surface energies within 21% of measurement; compounds' are untested."}, "notes": ["The surface stress is rough: in our test on one face of a metal, it went from 0.8 to 1.9 N/m with the mesh and the thickness.", "The cut breaks 14.6 La–Sn (3.44 to 3.45 Å), 10.4 Sn–Sn (3.01 to 3.35 Å), 4.2 La–Rh (3.47 Å) and 4.2 Rh–Sn (2.68 Å) bonds per nm², for the two new faces together.", "The slab's two sides differ, so its energy and stress are their means, and any pair of numbers is in the order of the terminations.", "The slab is bare and stoichiometric. A learned potential (PET-OMat) chose its cut and starting positions, from which r²SCAN relaxed it, with its middle held. A reconstruction may have been missed, and no other thickness was tried.", "The values leave out spin–orbit coupling."], "structure": {"cell": {"a": 9.808}, "sites": [["La", "6c", 0.25, 0, 0.5], ["Rh", "8e", 0.25, 0.25, 0.25], ["Sn", "2a", 0, 0, 0], ["Sn", "24k", 0, 0.1536, 0.3052]], "relaxed_in": "r²SCAN", "starting_structure": "a measured one from the Crystallography Open Database", "slab": {"atoms": 80, "thickness_A": 19.6, "surface_cell": {"a": 9.81, "b": 9.81, "gamma": 90.0}}}, "values": {"mean_surface_energy_J_per_m2": 0.89, "work_function_eV": [4.23, 3.58], "mean_tensile_surface_stress_averaged_over_directions_N_per_m": 1.0, "outer_atoms_move_out_from_slab_middle_A": [{"Sn": 0.02}, {"La": -0.19, "Sn": {"least": 0.04, "greatest": 0.28}}]}, "ground_state": {"method": "r²SCAN", "program": "dft", "energy_above_hull_meV_per_atom": 0, "magnetic_order": "none"}, "notes_on_the_results": {"notes": ["Another cut of this face gives 0.92 J/m², as the mean of its two sides."]}, "run_times": {"this_property": ["The learned potential PET-OMat, first guess at the structure, which DFT may not use (40 atoms): 6 s on 4 vCPUs (AMD EPYC).", "The learned potential PET-OMat, screening and relaxations of candidate slabs, 4 runs: from 60 s (at most 112 atoms, 1 face) to 2.9 min (at most 112 atoms, 3 faces) on 16 vCPUs (Intel Xeon), summing to 8.2 min.", "r²SCAN relaxation in a fixed cell, 5 runs (80 atoms, cell with vacuum): from 4.2 min (16 k-points, 8 steps) to 11 min (16 k-points, 10 steps) on 16 vCPUs (Intel Xeon), summing to 33 min.", "r²SCAN single point, 8 runs: from 64 s (40 atoms, 252 k-points) to 4.8 min (80 atoms, 36 k-points, cell with vacuum) on 16 vCPUs (Intel Xeon), summing to 25 min.", "Together these used 18 vCPU-hours.", "These runs were for 5 cuts of its faces together."]}}